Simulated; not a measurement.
{"formula": "La2FeAuC", "space_group": "P4/mmm", "property": "Bader charges", "method": {"name": "r²SCAN, with Bader's analysis of the density", "program": "our DFT code", "known_error": "In our tests on over 100 crystals, our DFT code's and VASP's mean charges of an element differed by 0.01 e in the median, and by about 0.3 e at most, in perchlorates, where our DFT code's match a calculation with all the electrons."}, "notes": ["A Bader charge is not an oxidation state: in a salt it's usually smaller, and in an alloy it also counts how the atoms share the space.", "Our own script averages the atoms' charges, and gives any maximum of the density on a bond between two like atoms of a non-metal or metalloid to those atoms.", "Electrons between the atoms, as in an electride, count as an atom's unless the density has a maximum there.", "The values leave out spin–orbit coupling.", "The remaining notes are on the crystal's structure and ground state.", "r²SCAN puts the magnetic metals Cr, Fe and Co too low in energy beside many of their compounds, so one that has been made can seem unstable, most of all where that element is among its competing phases.", "r²SCAN can give a metal moments that are too large, or that the real one lacks, and can choose the wrong order."], "values": {"mean_charges_e": {"La": 1.53, "Fe": 0.09, "Au": -1.43, "C": -1.73}, "mean_basin_volumes_Å3": {"La": 22.1, "Fe": 17.7, "Au": 31.9, "C": 14.7}}, "structure": {"cell": {"a": 5.359, "c": 3.776}, "sites": [["La", "2e", 0, 0.5, 0.5], ["Fe", "1a", 0, 0, 0], ["Au", "1c", 0.5, 0.5, 0], ["C", "1b", 0, 0, 0.5]], "relaxed_in": "r²SCAN", "starting_structure": "a calculated one from the Alexandria database"}, "ground_state": {"method": "r²SCAN", "program": "our DFT code", "energy_above_hull_meV_per_atom": 55, "magnetic_order": "antiferromagnetic"}, "run_times": {"this_property": ["Our DFT code, r²SCAN single point with Bader charges (10 atoms, 392 k-points, spin-polarised): 63 s on 4 vCPUs (AMD EPYC)."]}}